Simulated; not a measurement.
{"formula": "Rb2AgCrSe4", "space_group": "Fddd", "property": "band gap", "method": {"name": "HSE06, without phonons or spin–orbit coupling", "program": "dft", "known_error": "In our tests on 44 magnetic insulators of 3d metals, HSE06 missed the measured gap, mostly an edge of absorption, by 0.7 eV on average, and was usually too wide."}, "notes": ["The least direct gap is taken within one spin.", "HSE06's band edges were sought on its k-mesh, at points where the ground state's bands lie at or near their edges, and where its own levels pointed to a narrower gap. So a place that symmetry doesn't fix is usually taken from those bands, and is only rough.", "HSE06 can open a false gap in a magnetic chalcogenide, pnictide or intermetallic compound of V, Cr, Fe, Co or Ni that is really a metal, or make a real gap far too wide: in one of our tests three times the measured one.", "Coordinates of k are in the reciprocal axes of the conventional cell.", "The remaining notes are on the crystal's structure and ground state.", "Without a U, r²SCAN+rVV10 can turn an insulating sulfide or selenide with moments into a metal, as r²SCAN did GaV₄S₈ in our tests, though most such metals had no gap in HSE06 either.", "r²SCAN+rVV10 can give a metal moments that are too large, or that the real one lacks, and can choose the wrong order."], "caution": "The crystal's structure or ground state is in some doubt; see the notes after the results.", "values": {"band_gap_eV": 0.47, "gap_type": "indirect", "valence_top_at": "near k = (0.5, 0, 0)", "conduction_bottom_at": "near k = (0, 0, 0.34)", "least_direct_gap_eV": 0.75, "least_direct_gap_at": "near k = (0.42, 0, 0)"}, "structure": {"origin_choice": 2, "cell": {"a": 6.088, "b": 13.247, "c": 23.617}, "sites": [["Rb", "16g", 0.125, 0.125, 0.4437], ["Ag", "8a", 0.125, 0.125, 0.125], ["Cr", "8b", 0.125, 0.125, 0.625], ["Se", "32h", 0.0839, 0.2737, 0.932]], "relaxed_in": "r²SCAN+rVV10", "starting_structure": "a calculated one, made by putting other elements into a structure from the Materials Project or the Crystallography Open Database and relaxing it with the learned potential PET-OMat"}, "ground_state": {"method": "r²SCAN+rVV10", "program": "dft", "energy_above_hull_meV_per_atom": 96, "band_gap_eV": 0.0, "magnetic_order": "ferromagnetic", "kind_of_order_is_decided_in_this_method": false}, "notes_on_the_results": {"notes": ["Both edges belong to the majority spin.", "The remaining notes are on the crystal's structure and ground state.", "The magnetic order is undecided, since the lowest states are too close to rank with confidence."]}, "run_times": {"this_property": ["HSE06 single point with band energies, 4 runs (16 atoms, 40 k-points, spin-polarised): from 53 s to 2.0 min (both of those: bands at 6 k-points) on 32 vCPUs, summing to 5.0 min.", "PBEsol+U single point, 4 runs (16 atoms, 9 k-points, spin-polarised): 8 to 15 s each on 4 vCPUs (AMD EPYC), summing to 44 s.", "PBEsol+U search for the lowest filling of the orbitals (16 atoms, 9 k-points, spin-polarised, light settings): 54 s on 4 vCPUs (AMD EPYC).", "Together these used 2.8 vCPU-hours."]}}